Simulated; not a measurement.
{"series": "decomposition of an adsorbed fragment, as the reaction changes (crystal: GaP; face: (110); cover of the other sites: none; site: two bonded surface atoms; group's atom: the anion; other atom's group: CH₃)", "what_changes": "the reaction", "about": "These values are gathered from the members' own records, and the series may have further members that aren't given here. A pair of members is compared in the methods that have both. The methods disagree on it if two put it in opposite orders, each by more than any stated margin, and it's otherwise too close to tell if one is within that margin. Signs are counted likewise. A percentage is null where the mean size is within the margin. Agreement between methods doesn't show that they're right.", "quantities": [{"quantity": "the barrier from the lowest earlier minimum on the surface to the saddle, in eV", "methods_and_checks": ["Plane-wave PAW DFT on slabs in VASP 6.6.1, with no zero-point terms. A learned potential proposed the structures, r²SCAN+rVV10 converged them, and any other method is a single point on those. This sort of step missed our check against measurements. Against a barrier that we estimated from the measured lifetime of SiH₃ on Si(001) and an assumed prefactor, with zero-point terms added and the lowest of our mechanisms, r²SCAN+rVV10 was 0.34 eV too low (36% of its size). On the same structures the error was 0.34 eV (37%) in HSE06-D3(BJ), 0.53 eV (56%) in rev-vdW-DF2, 0.40 eV (43%) in RPBE. These checks, and any counts of repeated searches, are from calculations in our DFT code, another code. On our DFT code's structures for 81 cases, VASP's barriers and energies differed from that code's by a mean 0.016 eV in r²SCAN+rVV10 (1.4% of their mean size), by 0.009 eV or less in HSE06-D3(BJ) and RPBE (under 1%), and by 0.031 eV in rev-vdW-DF2 (3%). In the 38 quickest of 64 cases that were repeated whole, r²SCAN+rVV10's values differed by a median 0.013 eV (1%). But three of those searches ended with another path or site, and had values up to fourfold, or 1.5 eV, apart. RPBE has no dispersion term, so can put a state that dispersion binds, as it does a large adsorbed molecule, far too high. The methods' agreement is therefore also counted without it."], "members": [{"member": "Al(CH₃)₂* → AlCH₃* + CH₃*, at two bonded surface atoms (Ga–CH₃ and P–Al(CH₃)₂)", "note": "Its own record lists a doubt.", "r²SCAN+rVV10": 0.39, "HSE06-D3(BJ)": 0.38, "rev-vdW-DF2": 0.39, "RPBE": 0.45}, {"member": "Ga(CH₃)₂* → GaCH₃* + CH₃*, at two bonded surface atoms (Ga–CH₃ and P–Ga(CH₃)₂)", "note": "Its own record lists a doubt. ", "r²SCAN+rVV10": 0.53, "HSE06-D3(BJ)": 0.57, "rev-vdW-DF2": 0.57, "RPBE": 0.48}], "agreement": {"margin": 0.03, "all methods but RPBE": {"on_each_member's_sign": {"agree": 2, "disagree": 0}, "on_each_pair's_order": {"agree": 1, "disagree": 0}}, "all methods": {"on_each_member's_sign": {"agree": 2, "disagree": 0}, "on_each_pair's_order": {"agree": 0, "disagree": 0, "too_close_to_tell": 1}}, "HSE06-D3(BJ) against r²SCAN+rVV10": {"on_each_member's_sign": {"agree": 2, "disagree": 0}, "on_each_pair's_order": {"agree": 1, "disagree": 0}, "mean_difference": 0.015, "mean_absolute_difference_as_percent_of_the_mean_size": 5.4, "mean_absolute_difference_in_changes_between_members_as_percent_of_their_mean_size": 35.7}, "rev-vdW-DF2 against r²SCAN+rVV10": {"on_each_member's_sign": {"agree": 2, "disagree": 0}, "on_each_pair's_order": {"agree": 1, "disagree": 0}, "mean_difference": 0.02, "mean_absolute_difference_as_percent_of_the_mean_size": 4.3, "mean_absolute_difference_in_changes_between_members_as_percent_of_their_mean_size": 28.6}, "RPBE against r²SCAN+rVV10": {"on_each_member's_sign": {"agree": 2, "disagree": 0}, "on_each_pair's_order": {"agree": 0, "disagree": 0, "too_close_to_tell": 1}, "mean_difference": 0.005, "mean_absolute_difference_as_percent_of_the_mean_size": 12.0, "mean_absolute_difference_in_changes_between_members_as_percent_of_their_mean_size": 78.6}}}, {"quantity": "the largest rise on the whole way from the reactants to the products, any desorption included, in eV", "methods_and_checks": ["Plane-wave PAW DFT on slabs in VASP 6.6.1, with no zero-point terms. A learned potential proposed the structures, r²SCAN+rVV10 converged them, and any other method is a single point on those. This sort of step missed our check against measurements. Against a barrier that we estimated from the measured lifetime of SiH₃ on Si(001) and an assumed prefactor, with zero-point terms added and the lowest of our mechanisms, r²SCAN+rVV10 was 0.34 eV too low (36% of its size). On the same structures the error was 0.34 eV (37%) in HSE06-D3(BJ), 0.53 eV (56%) in rev-vdW-DF2, 0.40 eV (43%) in RPBE. These checks, and any counts of repeated searches, are from calculations in our DFT code, another code. On our DFT code's structures for 81 cases, VASP's barriers and energies differed from that code's by a mean 0.016 eV in r²SCAN+rVV10 (1.4% of their mean size), by 0.009 eV or less in HSE06-D3(BJ) and RPBE (under 1%), and by 0.031 eV in rev-vdW-DF2 (3%). In the 38 quickest of 64 cases that were repeated whole, r²SCAN+rVV10's values differed by a median 0.013 eV (1%). But three of those searches ended with another path or site, and had values up to fourfold, or 1.5 eV, apart. RPBE has no dispersion term, so can put a state that dispersion binds, as it does a large adsorbed molecule, far too high. The methods' agreement is therefore also counted without it."], "members": [{"member": "Al(CH₃)₂* → AlCH₃* + CH₃*, at two bonded surface atoms (Ga–CH₃ and P–Al(CH₃)₂)", "note": "Its own record lists a doubt.", "r²SCAN+rVV10": 0.39, "HSE06-D3(BJ)": 0.38, "rev-vdW-DF2": 0.39, "RPBE": 0.45}, {"member": "Ga(CH₃)₂* → GaCH₃* + CH₃*, at two bonded surface atoms (Ga–CH₃ and P–Ga(CH₃)₂)", "note": "Its own record lists a doubt. ", "r²SCAN+rVV10": 0.53, "HSE06-D3(BJ)": 0.57, "rev-vdW-DF2": 0.57, "RPBE": 0.48}], "agreement": {"margin": 0.03, "all methods but RPBE": {"on_each_member's_sign": {"agree": 2, "disagree": 0}, "on_each_pair's_order": {"agree": 1, "disagree": 0}}, "all methods": {"on_each_member's_sign": {"agree": 2, "disagree": 0}, "on_each_pair's_order": {"agree": 0, "disagree": 0, "too_close_to_tell": 1}}, "HSE06-D3(BJ) against r²SCAN+rVV10": {"on_each_member's_sign": {"agree": 2, "disagree": 0}, "on_each_pair's_order": {"agree": 1, "disagree": 0}, "mean_difference": 0.015, "mean_absolute_difference_as_percent_of_the_mean_size": 5.4, "mean_absolute_difference_in_changes_between_members_as_percent_of_their_mean_size": 35.7}, "rev-vdW-DF2 against r²SCAN+rVV10": {"on_each_member's_sign": {"agree": 2, "disagree": 0}, "on_each_pair's_order": {"agree": 1, "disagree": 0}, "mean_difference": 0.02, "mean_absolute_difference_as_percent_of_the_mean_size": 4.3, "mean_absolute_difference_in_changes_between_members_as_percent_of_their_mean_size": 28.6}, "RPBE against r²SCAN+rVV10": {"on_each_member's_sign": {"agree": 2, "disagree": 0}, "on_each_pair's_order": {"agree": 0, "disagree": 0, "too_close_to_tell": 1}, "mean_difference": 0.005, "mean_absolute_difference_as_percent_of_the_mean_size": 12.0, "mean_absolute_difference_in_changes_between_members_as_percent_of_their_mean_size": 78.6}}}, {"quantity": "the reaction energy, in eV", "methods_and_checks": ["Plane-wave PAW DFT on slabs in VASP 6.6.1, with no zero-point terms. A learned potential proposed the structures, r²SCAN+rVV10 converged them, and any other method is a single point on those. This sort of step missed our check against measurements. Against a barrier that we estimated from the measured lifetime of SiH₃ on Si(001) and an assumed prefactor, with zero-point terms added and the lowest of our mechanisms, r²SCAN+rVV10 was 0.34 eV too low (36% of its size). On the same structures the error was 0.34 eV (37%) in HSE06-D3(BJ), 0.53 eV (56%) in rev-vdW-DF2, 0.40 eV (43%) in RPBE. These checks, and any counts of repeated searches, are from calculations in our DFT code, another code. On our DFT code's structures for 81 cases, VASP's barriers and energies differed from that code's by a mean 0.016 eV in r²SCAN+rVV10 (1.4% of their mean size), by 0.009 eV or less in HSE06-D3(BJ) and RPBE (under 1%), and by 0.031 eV in rev-vdW-DF2 (3%). In the 38 quickest of 64 cases that were repeated whole, r²SCAN+rVV10's values differed by a median 0.013 eV (1%). But three of those searches ended with another path or site, and had values up to fourfold, or 1.5 eV, apart. RPBE has no dispersion term, so can put a state that dispersion binds, as it does a large adsorbed molecule, far too high. The methods' agreement is therefore also counted without it."], "members": [{"member": "Al(CH₃)₂* → AlCH₃* + CH₃*, at two bonded surface atoms (Ga–CH₃ and P–Al(CH₃)₂)", "note": "Its own record lists a doubt.", "r²SCAN+rVV10": 0.21, "HSE06-D3(BJ)": 0.17, "rev-vdW-DF2": 0.21, "RPBE": 0.39}, {"member": "Ga(CH₃)₂* → GaCH₃* + CH₃*, at two bonded surface atoms (Ga–CH₃ and P–Ga(CH₃)₂)", "note": "Its own record lists a doubt. ", "r²SCAN+rVV10": -0.13, "HSE06-D3(BJ)": -0.12, "rev-vdW-DF2": -0.25, "RPBE": -0.32}], "agreement": {"margin": 0.03, "all methods but RPBE": {"on_each_member's_sign": {"agree": 2, "disagree": 0}, "on_each_pair's_order": {"agree": 1, "disagree": 0}}, "all methods": {"on_each_member's_sign": {"agree": 2, "disagree": 0}, "on_each_pair's_order": {"agree": 1, "disagree": 0}}, "HSE06-D3(BJ) against r²SCAN+rVV10": {"on_each_member's_sign": {"agree": 2, "disagree": 0}, "on_each_pair's_order": {"agree": 1, "disagree": 0}, "mean_difference": -0.015, "mean_absolute_difference_as_percent_of_the_mean_size": 14.7, "mean_absolute_difference_in_changes_between_members_as_percent_of_their_mean_size": 14.7}, "rev-vdW-DF2 against r²SCAN+rVV10": {"on_each_member's_sign": {"agree": 2, "disagree": 0}, "on_each_pair's_order": {"agree": 1, "disagree": 0}, "mean_difference": -0.06, "mean_absolute_difference_as_percent_of_the_mean_size": 35.3, "mean_absolute_difference_in_changes_between_members_as_percent_of_their_mean_size": 35.3}, "RPBE against r²SCAN+rVV10": {"on_each_member's_sign": {"agree": 2, "disagree": 0}, "on_each_pair's_order": {"agree": 1, "disagree": 0}, "mean_difference": -0.005, "mean_absolute_difference_as_percent_of_the_mean_size": 108.8, "mean_absolute_difference_in_changes_between_members_as_percent_of_their_mean_size": 108.8}}}]}